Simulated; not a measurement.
{"material": "amorphous Sr₀.₇Nb₀.₃O₁.₄₅ on GaN", "family": "amorphous insulators on GaN and silicon carbide", "design": {"channel": "GaN", "host": "Sr", "guest": "Nb", "share": 0.3, "nitrogen": 0}, "what": "one periodic stack of amorphous Sr₀.₇Nb₀.₃O₁.₄₅ and GaN(0001), with two interfaces", "formula": "Ga120Nb12Sr28H18N120O67", "method": "Quenched from the melt with the learned potential PET-MAD, and partly relaxed in r²SCAN with the channel's inner planes held. The barriers use this stack's line-up, HSE06 edges for the channel, and dielectric-dependent PBE0 edges for the vibrating glass. The channel is two mirrored halves, whose backs are capped with hydrogen and face each other across a gap.", "check_against_measurements": {"summary": "Barriers for holes were compared with 18 photoemission values from three groups, mostly of simple oxides on GaN. A change of insulator within one group's values was 0.63 eV off, against 1.03 eV for predicting no change, but among the metal oxides alone it was hardly better than predicting no change. Barriers for electrons failed the same check (1.6 eV off, no better than no change), and oxynitrides, the interface's own dipole and the other properties are unchecked.", "properties": {"barrier for holes": {"bar": "missed, with an error in a change of 0.63 eV, where 0.5 was allowed and predicting no change gives 1.03", "least_change_taken_as_resolved": "0.65 eV"}}, "failed": {"barrier for electrons": "an error in a change of 1.63 eV, against a bar of 0.50 and 1.60 for predicting no change"}}, "known_limit": "Against 12 measured cases on GaN and SiC, ten of this method's conduction edges were within about 0.8 eV, as often high as low. MgO's was about 3 eV too low, and that of an oxide of Al and Ti 1.5 eV too high. So a change in the barrier for electrons between insulators was no better than predicting none.", "caveats": ["By our own rule, a cell is partly crystallised if its cations' strongest Bragg peak is over half a perfect crystal's. Glassy ones have 0.15 to 0.4 of it, and some lie between.", "The hybrid's gaps of these glasses can miss those of real films by about 2 eV either way. Silica's is 9.9 eV against a measured 8.9 (Afanas'ev and Stesmans, 2000), and MgO's barriers on GaN are 2.3 eV for holes and 0.1 for electrons, against a measured 1.2 and 2.8 (Supardan and colleagues, 2019)."], "quench_ps": 13.8, "partly_crystallised": false, "strongest_bragg_peak_of_the_cations": 0.297, "barriers_ev": {"electrons": 1.418, "holes": 0.897}, "r2scan_gap_at_one_k_point_ev": 2.037, "largest_force_left_ev_angstrom": 0.355, "structure_from_learned_potential": {"lattice_angstrom": [[9.567, 5.524, 0.0], [-9.567, 5.524, 0.0], [0.0, 0.0, 48.937]], "sites_fractional": [["Ga", 0.0033, 0.4937, 0.5762], ["Ga", 0.1835, 0.8338, 0.5702], ["Ga", 0.0005, 0.0028, 0.5736], ["Ga", 0.1754, 0.335, 0.5753], ["Ga", 0.3327, 0.6832, 0.571], ["Ga", 0.3259, 0.1602, 0.571], ["Ga", 0.5059, 0.5126, 0.5722], ["Ga", 0.6767, 0.8357, 0.5749], ["Ga", 0.4861, 0.9872, 0.5703], ["Ga", 0.6517, 0.3303, 0.5751], ["Ga", 0.8445, 0.6663, 0.5764], ["Ga", 0.8318, 0.1629, 0.5743], ["N", 0.1583, 0.6583, 0.5585], ["N", 0.3345, 0.0053, 0.5567], ["N", 0.1649, 0.1675, 0.5596], ["N", 0.3353, 0.5114, 0.5615], ["N", 0.5103, 0.8336, 0.5591], ["N", 0.4918, 0.3356, 0.5601], ["N", 0.6787, 0.6709, 0.5607], ["N", 0.8347, 0.0004, 0.5597], ["N", 0.659, 0.1631, 0.5625], ["N", 0.8307, 0.4908, 0.5627], ["N", 0.0111, 0.8369, 0.5618], ["N", 0.0031, 0.3278, 0.5615], ["Ga", 0.1645, 0.6644, 0.5192], ["Ga", 0.3332, 0.001, 0.518], ["Ga", 0.1656, 0.1668, 0.5201], ["Ga", 0.333, 0.5008, 0.5207], ["Ga", 0.5024, 0.833, 0.5195], ["Ga", 0.4995, 0.3337, 0.5202], ["Ga", 0.6692, 0.6681, 0.5208], ["Ga", 0.8332, 0.0, 0.5204], ["Ga", 0.6666, 0.1672, 0.5211], ["Ga", 0.8334, 0.499, 0.5219], ["Ga", 0.0007, 0.8337, 0.5211], ["Ga", 0.0008, 0.3327, 0.5213], ["N", 0.0, 0.5, 0.5072], ["N", 0.1667, 0.8333, 0.5072], ["N", 0.0, 0.0, 0.5072], ["N", 0.1667, 0.3333, 0.5072], ["N", 0.3333, 0.6667, 0.5072], ["N", 0.3333, 0.1667, 0.5072], ["N", 0.5, 0.5, 0.5072], ["N", 0.6667, 0.8333, 0.5072], ["N", 0.5, 0.0, 0.5072], ["N", 0.6667, 0.3333, 0.5072], ["N", 0.8333, 0.6667, 0.5072], ["N", 0.8333, 0.1667, 0.5072], ["Ga", 0.0, 0.5, 0.4672], ["Ga", 0.1667, 0.8333, 0.4672], ["Ga", 0.0, 0.0, 0.4672], ["Ga", 0.1667, 0.3333, 0.4672], ["Ga", 0.3333, 0.6667, 0.4672], ["Ga", 0.3333, 0.1667, 0.4672], ["Ga", 0.5, 0.5, 0.4672], ["Ga", 0.6667, 0.8333, 0.4672], ["Ga", 0.5, 0.0, 0.4672], ["Ga", 0.6667, 0.3333, 0.4672], ["Ga", 0.8333, 0.6667, 0.4672], ["Ga", 0.8333, 0.1667, 0.4672], ["N", 0.1667, 0.6667, 0.4541], ["N", 0.3333, 1.0, 0.4541], ["N", 0.1667, 0.1667, 0.4541], ["N", 0.3333, 0.5, 0.4541], ["N", 0.5, 0.8333, 0.4541], ["N", 0.5, 0.3333, 0.4541], ["N", 0.6667, 0.6667, 0.4541], ["N", 0.8333, 1.0, 0.4541], ["N", 0.6667, 0.1667, 0.4541], ["N", 0.8333, 0.5, 0.4541], ["N", 0.0, 0.8333, 0.4541], ["N", 1.0, 0.3333, 0.4541], ["Ga", 0.1667, 0.6667, 0.4141], ["Ga", 0.3333, 1.0, 0.4141], ["Ga", 0.1667, 0.1667, 0.4141], ["Ga", 0.3333, 0.5, 0.4141], ["Ga", 0.5, 0.8333, 0.4141], ["Ga", 0.5, 0.3333, 0.4141], ["Ga", 0.6667, 0.6667, 0.4141], ["Ga", 0.8333, 1.0, 0.4141], ["Ga", 0.6667, 0.1667, 0.4141], ["Ga", 0.8333, 0.5, 0.4141], ["Ga", 0.0, 0.8333, 0.4141], ["Ga", 1.0, 0.3333, 0.4141], ["N", 0.0, 0.5, 0.401], ["N", 0.1667, 0.8333, 0.401], ["N", 0.0, 0.0, 0.401], ["N", 0.1667, 0.3333, 0.401], ["N", 0.3333, 0.6667, 0.401], ["N", 0.3333, 0.1667, 0.401], ["N", 0.5, 0.5, 0.401], ["N", 0.6667, 0.8333, 0.401], ["N", 0.5, 0.0, 0.401], ["N", 0.6667, 0.3333, 0.401], ["N", 0.8333, 0.6667, 0.401], ["N", 0.8333, 0.1667, 0.401], ["Ga", 0.0, 0.5, 0.3611], ["Ga", 0.1667, 0.8333, 0.3611], ["Ga", 0.0, 0.0, 0.3611], ["Ga", 0.1667, 0.3333, 0.3611], ["Ga", 0.3333, 0.6667, 0.3611], ["Ga", 0.3333, 0.1667, 0.3611], ["Ga", 0.5, 0.5, 0.3611], ["Ga", 0.6667, 0.8333, 0.3611], ["Ga", 0.5, 0.0, 0.3611], ["Ga", 0.6667, 0.3333, 0.3611], ["Ga", 0.8333, 0.6667, 0.3611], ["Ga", 0.8333, 0.1667, 0.3611], ["N", 0.1667, 0.6667, 0.348], ["N", 0.3333, 1.0, 0.348], ["N", 0.1667, 0.1667, 0.348], ["N", 0.3333, 0.5, 0.348], ["N", 0.5, 0.8333, 0.348], ["N", 0.5, 0.3333, 0.348], ["N", 0.6667, 0.6667, 0.348], ["N", 0.8333, 1.0, 0.348], ["N", 0.6667, 0.1667, 0.348], ["N", 0.8333, 0.5, 0.348], ["N", 0.0, 0.8333, 0.348], ["N", 1.0, 0.3333, 0.348], ["H", 0.3333, 1.0, 0.3271], ["H", 0.1667, 0.1667, 0.3271], ["H", 0.3333, 0.5, 0.3271], ["H", 0.5, 0.8333, 0.3271], ["H", 0.6667, 0.6667, 0.3271], ["H", 0.6667, 0.1667, 0.3271], ["H", 0.8333, 0.5, 0.3271], ["H", 0.0, 0.8333, 0.3271], ["H", 1.0, 0.3333, 0.3271], ["Ga", 0.005, 0.5005, 0.0016], ["Ga", 0.1685, 0.8355, 0.997], ["Ga", 0.0035, 0.0044, 0.9977], ["Ga", 0.1691, 0.3327, 0.0002], ["Ga", 0.3351, 0.6691, 0.0006], ["Ga", 0.3341, 0.1678, 0.9965], ["Ga", 0.4974, 0.4993, 0.0006], ["Ga", 0.6688, 0.8375, 0.0005], ["Ga", 0.4991, 0.0021, 0.0003], ["Ga", 0.6665, 0.3326, 0.9996], ["Ga", 0.8369, 0.67, 0.0071], ["Ga", 0.8353, 0.1686, 0.0007], ["N", 0.1686, 0.6692, 0.0129], ["N", 0.3325, 0.0012, 0.0123], ["N", 0.1696, 0.1676, 0.0127], ["N", 0.3336, 0.5015, 0.0136], ["N", 0.5022, 0.8363, 0.0133], ["N", 0.5028, 0.3358, 0.0123], ["N", 0.6672, 0.6681, 0.013], ["N", 0.8346, 0.0013, 0.0128], ["N", 0.6672, 0.1684, 0.0132], ["N", 0.8349, 0.5002, 0.013], ["N", 0.0031, 0.8369, 0.013], ["N", 0.003, 0.3335, 0.0138], ["Ga", 0.1675, 0.6682, 0.0528], ["Ga", 0.3329, 0.0006, 0.0521], ["Ga", 0.1677, 0.1667, 0.0523], ["Ga", 0.3327, 0.4999, 0.0532], ["Ga", 0.5001, 0.8341, 0.0531], ["Ga", 0.4994, 0.3324, 0.0524], ["Ga", 0.6651, 0.6668, 0.0538], ["Ga", 0.8344, 0.0004, 0.0527], ["Ga", 0.6665, 0.1665, 0.0531], ["Ga", 0.8332, 0.4981, 0.0538], ["Ga", 0.0033, 0.8366, 0.0532], ["Ga", 0.0009, 0.3328, 0.0534], ["N", 0.0, 0.5, 0.0662], ["N", 0.1667, 0.8333, 0.0662], ["N", 0.0, 0.0, 0.0662], ["N", 0.1667, 0.3333, 0.0662], ["N", 0.3333, 0.6667, 0.0662], ["N", 0.3333, 0.1667, 0.0662], ["N", 0.5, 0.5, 0.0662], ["N", 0.6667, 0.8333, 0.0662], ["N", 0.5, 0.0, 0.0662], ["N", 0.6667, 0.3333, 0.0662], ["N", 0.8333, 0.6667, 0.0662], ["N", 0.8333, 0.1667, 0.0662], ["Ga", 0.0, 0.5, 0.1061], ["Ga", 0.1667, 0.8333, 0.1061], ["Ga", 0.0, 0.0, 0.1061], ["Ga", 0.1667, 0.3333, 0.1061], ["Ga", 0.3333, 0.6667, 0.1061], ["Ga", 0.3333, 0.1667, 0.1061], ["Ga", 0.5, 0.5, 0.1061], ["Ga", 0.6667, 0.8333, 0.1061], ["Ga", 0.5, 0.0, 0.1061], ["Ga", 0.6667, 0.3333, 0.1061], ["Ga", 0.8333, 0.6667, 0.1061], ["Ga", 0.8333, 0.1667, 0.1061], ["N", 0.1667, 0.6667, 0.1192], ["N", 0.3333, 1.0, 0.1192], ["N", 0.1667, 0.1667, 0.1192], ["N", 0.3333, 0.5, 0.1192], ["N", 0.5, 0.8333, 0.1192], ["N", 0.5, 0.3333, 0.1192], ["N", 0.6667, 0.6667, 0.1192], ["N", 0.8333, 1.0, 0.1192], ["N", 0.6667, 0.1667, 0.1192], ["N", 0.8333, 0.5, 0.1192], ["N", 0.0, 0.8333, 0.1192], ["N", 1.0, 0.3333, 0.1192], ["Ga", 0.1667, 0.6667, 0.1592], ["Ga", 0.3333, 1.0, 0.1592], ["Ga", 0.1667, 0.1667, 0.1592], ["Ga", 0.3333, 0.5, 0.1592], ["Ga", 0.5, 0.8333, 0.1592], ["Ga", 0.5, 0.3333, 0.1592], ["Ga", 0.6667, 0.6667, 0.1592], ["Ga", 0.8333, 1.0, 0.1592], ["Ga", 0.6667, 0.1667, 0.1592], ["Ga", 0.8333, 0.5, 0.1592], ["Ga", 0.0, 0.8333, 0.1592], ["Ga", 1.0, 0.3333, 0.1592], ["N", 0.0, 0.5, 0.1723], ["N", 0.1667, 0.8333, 0.1723], ["N", 0.0, 0.0, 0.1723], ["N", 0.1667, 0.3333, 0.1723], ["N", 0.3333, 0.6667, 0.1723], ["N", 0.3333, 0.1667, 0.1723], ["N", 0.5, 0.5, 0.1723], ["N", 0.6667, 0.8333, 0.1723], ["N", 0.5, 0.0, 0.1723], ["N", 0.6667, 0.3333, 0.1723], ["N", 0.8333, 0.6667, 0.1723], ["N", 0.8333, 0.1667, 0.1723], ["Ga", 0.0, 0.5, 0.2123], ["Ga", 0.1667, 0.8333, 0.2123], ["Ga", 0.0, 0.0, 0.2123], ["Ga", 0.1667, 0.3333, 0.2123], ["Ga", 0.3333, 0.6667, 0.2123], ["Ga", 0.3333, 0.1667, 0.2123], ["Ga", 0.5, 0.5, 0.2123], ["Ga", 0.6667, 0.8333, 0.2123], ["Ga", 0.5, 0.0, 0.2123], ["Ga", 0.6667, 0.3333, 0.2123], ["Ga", 0.8333, 0.6667, 0.2123], ["Ga", 0.8333, 0.1667, 0.2123], ["N", 0.1667, 0.6667, 0.2254], ["N", 0.3333, 1.0, 0.2254], ["N", 0.1667, 0.1667, 0.2254], ["N", 0.3333, 0.5, 0.2254], ["N", 0.5, 0.8333, 0.2254], ["N", 0.5, 0.3333, 0.2254], ["N", 0.6667, 0.6667, 0.2254], ["N", 0.8333, 1.0, 0.2254], ["N", 0.6667, 0.1667, 0.2254], ["N", 0.8333, 0.5, 0.2254], ["N", 0.0, 0.8333, 0.2254], ["N", 1.0, 0.3333, 0.2254], ["H", 0.3333, 1.0, 0.2462], ["H", 0.1667, 0.1667, 0.2462], ["H", 0.3333, 0.5, 0.2462], ["H", 0.5, 0.8333, 0.2462], ["H", 0.6667, 0.6667, 0.2462], ["H", 0.6667, 0.1667, 0.2462], ["H", 0.8333, 0.5, 0.2462], ["H", 0.0, 0.8333, 0.2462], ["H", 1.0, 0.3333, 0.2462], ["Sr", 0.4937, 0.8717, 0.6346], ["O", 0.8079, 0.171, 0.7823], ["O", 0.9704, 0.7543, 0.7298], ["Sr", 0.4721, 0.5259, 0.7126], ["O", 0.5066, 0.8444, 0.9146], ["O", 0.1983, 0.9576, 0.8438], ["O", 0.4045, 0.3338, 0.6603], ["O", 0.3519, 0.6752, 0.9629], ["O", 0.9494, 0.9354, 0.8993], ["O", 0.9279, 0.9049, 0.808], ["Sr", 0.2064, 0.967, 0.7416], ["Sr", 0.8133, 0.3554, 0.6339], ["O", 0.9131, 0.9103, 0.6601], ["O", 0.7229, 0.6649, 0.6939], ["Sr", 0.4837, 0.6655, 0.8726], ["O", 0.1303, 0.7831, 0.895], ["Nb", 0.119, 0.0029, 0.8039], ["Nb", 0.4134, 0.3214, 0.6229], ["O", 0.3177, 0.1323, 0.6093], ["O", 0.9784, 0.2256, 0.7313], ["O", 0.8784, 0.6781, 0.6127], ["O", 0.0397, 0.4856, 0.612], ["Nb", 0.4737, 0.8704, 0.7436], ["O", 0.4063, 0.479, 0.833], ["Sr", 0.874, 0.0086, 0.7621], ["Sr", 0.0391, 0.6296, 0.7698], ["O", 0.7996, 0.4306, 0.792], ["O", 0.0018, 0.3047, 0.9159], ["O", 0.1632, 0.864, 0.791], ["Sr", 0.6878, 0.5711, 0.8317], ["O", 0.8171, 0.1495, 0.6119], ["O", 0.6139, 0.4152, 0.8711], ["Sr", 0.1287, 0.1759, 0.6953], ["O", 0.0005, 0.0056, 0.9615], ["O", 0.1494, 0.4721, 0.7748], ["Sr", 0.7847, 0.1283, 0.6981], ["O", 0.3174, 0.6994, 0.6578], ["O", 0.8368, 0.1872, 0.9634], ["Sr", 0.1934, 0.4842, 0.8243], ["O", 0.9895, 0.0162, 0.6108], ["Nb", 0.8455, 0.3432, 0.9426], ["O", 0.3863, 0.1504, 0.7887], ["Sr", 0.1874, 0.4621, 0.6454], ["O", 0.5867, 0.6323, 0.9137], ["Sr", 0.1619, 0.6594, 0.9329], ["Sr", 0.8207, 0.6832, 0.8956], ["Nb", 0.8095, 0.2836, 0.8095], ["O", 0.1648, 0.1687, 0.8251], ["O", 0.6951, 0.346, 0.9612], ["Sr", 0.3141, 0.3213, 0.7843], ["O", 0.7283, 0.2939, 0.6788], ["O", 0.9816, 0.2004, 0.659], ["Nb", 0.1193, 0.4074, 0.7361], ["O", 0.1838, 0.3461, 0.9623], ["O", 0.2503, 0.3364, 0.6104], ["Sr", 0.7709, 0.3293, 0.8742], ["O", 0.2004, 0.4695, 0.6996], ["O", 0.351, 0.1855, 0.9603], ["O", 0.6792, 0.8455, 0.6122], ["O", 0.7132, 0.7567, 0.8581], ["Sr", 0.167, 0.0023, 0.93], ["Nb", 0.5049, 0.676, 0.9428], ["Sr", 0.8011, 0.489, 0.7082], ["O", 0.7076, 0.1668, 0.9152], ["Sr", 0.4793, 0.1869, 0.6902], ["O", 0.6467, 0.1834, 0.8297], ["O", 0.5613, 0.3566, 0.7262], ["O", 0.2801, 0.7848, 0.7396], ["O", 0.5086, 0.0112, 0.9624], ["Nb", 0.9087, 0.809, 0.6977], ["O", 0.4158, 0.0721, 0.908], ["Nb", 0.8671, 0.0409, 0.6377], ["O", 0.8683, 0.4698, 0.9144], ["Nb", 0.1849, 0.3571, 0.925], ["O", 0.547, 0.7602, 0.734], ["O", 0.3048, 0.5445, 0.9152], ["Sr", 0.1746, 0.6906, 0.6944], ["O", 0.9815, 0.7139, 0.6744], ["Sr", 0.5914, 0.2273, 0.7616], ["O", 0.6563, 0.8218, 0.9619], ["O", 0.5182, 0.5136, 0.6104], ["Nb", 0.1283, 0.774, 0.8579], ["Sr", 0.9119, 0.9828, 0.8553], ["O", 0.9168, 0.9696, 0.7141], ["O", 0.9478, 0.3422, 0.8364], ["Sr", 0.4061, 0.9769, 0.8148], ["Sr", 0.3641, 0.2649, 0.8588], ["O", 0.22, 0.0188, 0.6939], ["O", 0.3356, 0.843, 0.5958], ["O", 0.1562, 0.8239, 0.9606], ["O", 0.5002, 0.5255, 0.9629], ["Sr", 0.7086, 0.6805, 0.6405], ["O", 0.2725, 0.364, 0.7389], ["O", 0.2635, 0.2662, 0.906], ["O", 0.7068, 0.9792, 0.6597], ["O", 0.1153, 0.0825, 0.7701], ["Sr", 0.8437, 0.0143, 0.9324], ["Sr", 0.0825, 0.8774, 0.6355], ["O", 0.01, 0.5007, 0.7289], ["O", 0.5495, 0.0433, 0.7241], ["O", 0.5959, 0.3193, 0.6126], ["O", 0.2525, 0.7159, 0.8445], ["Sr", 0.5088, 0.3505, 0.9302], ["Nb", 0.5273, 0.0191, 0.9253], ["O", 0.5211, 0.9299, 0.7787], ["O", 0.9938, 0.4801, 0.9637], ["O", 0.9415, 0.654, 0.8503]]}, "structure_after_r2scan": {"lattice_angstrom": [[9.567, 5.524, 0.0], [-9.567, 5.524, 0.0], [0.0, 0.0, 48.937]], "sites_fractional": [["Ga", 0.0051, 0.4942, 0.5763], ["Ga", 0.1834, 0.832, 0.571], ["Ga", 0.9973, 0.002, 0.5735], ["Ga", 0.1743, 0.332, 0.5745], ["Ga", 0.3321, 0.6806, 0.5713], ["Ga", 0.3226, 0.1553, 0.5706], ["Ga", 0.5034, 0.5091, 0.5716], ["Ga", 0.6722, 0.8363, 0.5751], ["Ga", 0.4853, 0.9847, 0.571], ["Ga", 0.6489, 0.3257, 0.5749], ["Ga", 0.8383, 0.6614, 0.5776], ["Ga", 0.8322, 0.1645, 0.5745], ["N", 0.1591, 0.6584, 0.5585], ["N", 0.3336, 0.0014, 0.5568], ["N", 0.1626, 0.164, 0.5591], ["N", 0.3338, 0.5091, 0.5611], ["N", 0.5069, 0.8317, 0.5587], ["N", 0.4895, 0.3319, 0.5598], ["N", 0.6769, 0.671, 0.5612], ["N", 0.832, 0.0002, 0.5597], ["N", 0.658, 0.1606, 0.5625], ["N", 0.8294, 0.4893, 0.5631], ["N", 0.008, 0.833, 0.5632], ["N", 0.0035, 0.3287, 0.5615], ["Ga", 0.1648, 0.6646, 0.5193], ["Ga", 0.3334, 0.0006, 0.5182], ["Ga", 0.1654, 0.1664, 0.5199], ["Ga", 0.3328, 0.5009, 0.5206], ["Ga", 0.5019, 0.833, 0.5194], ["Ga", 0.4991, 0.3332, 0.5201], ["Ga", 0.6695, 0.6686, 0.5211], ["Ga", 0.8328, 0.0001, 0.5205], ["Ga", 0.6661, 0.1664, 0.5213], ["Ga", 0.8333, 0.4988, 0.5221], ["Ga", 0.0005, 0.833, 0.5216], ["Ga", 0.0008, 0.3329, 0.5214], ["N", 0.0, 0.5, 0.5072], ["N", 0.1667, 0.8333, 0.5072], ["N", 0.0, 0.0, 0.5072], ["N", 0.1667, 0.3333, 0.5072], ["N", 0.3333, 0.6667, 0.5072], ["N", 0.3333, 0.1667, 0.5072], ["N", 0.5, 0.5, 0.5072], ["N", 0.6667, 0.8333, 0.5072], ["N", 0.5, 0.0, 0.5072], ["N", 0.6667, 0.3333, 0.5072], ["N", 0.8333, 0.6667, 0.5072], ["N", 0.8333, 0.1667, 0.5072], ["Ga", 0.0, 0.5, 0.4672], ["Ga", 0.1667, 0.8333, 0.4672], ["Ga", 0.0, 0.0, 0.4672], ["Ga", 0.1667, 0.3333, 0.4672], ["Ga", 0.3333, 0.6667, 0.4672], ["Ga", 0.3333, 0.1667, 0.4672], ["Ga", 0.5, 0.5, 0.4672], ["Ga", 0.6667, 0.8333, 0.4672], ["Ga", 0.5, 0.0, 0.4672], ["Ga", 0.6667, 0.3333, 0.4672], ["Ga", 0.8333, 0.6667, 0.4672], ["Ga", 0.8333, 0.1667, 0.4672], ["N", 0.1667, 0.6667, 0.4541], ["N", 0.3333, 1.0, 0.4541], ["N", 0.1667, 0.1667, 0.4541], ["N", 0.3333, 0.5, 0.4541], ["N", 0.5, 0.8333, 0.4541], ["N", 0.5, 0.3333, 0.4541], ["N", 0.6667, 0.6667, 0.4541], ["N", 0.8333, 1.0, 0.4541], ["N", 0.6667, 0.1667, 0.4541], ["N", 0.8333, 0.5, 0.4541], ["N", 0.0, 0.8333, 0.4541], ["N", 1.0, 0.3333, 0.4541], ["Ga", 0.1667, 0.6667, 0.4141], ["Ga", 0.3333, 1.0, 0.4141], ["Ga", 0.1667, 0.1667, 0.4141], ["Ga", 0.3333, 0.5, 0.4141], ["Ga", 0.5, 0.8333, 0.4141], ["Ga", 0.5, 0.3333, 0.4141], ["Ga", 0.6667, 0.6667, 0.4141], ["Ga", 0.8333, 1.0, 0.4141], ["Ga", 0.6667, 0.1667, 0.4141], ["Ga", 0.8333, 0.5, 0.4141], ["Ga", 0.0, 0.8333, 0.4141], ["Ga", 1.0, 0.3333, 0.4141], ["N", 0.0, 0.5, 0.401], ["N", 0.1667, 0.8333, 0.401], ["N", 0.0, 0.0, 0.401], ["N", 0.1667, 0.3333, 0.401], ["N", 0.3333, 0.6667, 0.401], ["N", 0.3333, 0.1667, 0.401], ["N", 0.5, 0.5, 0.401], ["N", 0.6667, 0.8333, 0.401], ["N", 0.5, 0.0, 0.401], ["N", 0.6667, 0.3333, 0.401], ["N", 0.8333, 0.6667, 0.401], ["N", 0.8333, 0.1667, 0.401], ["Ga", 0.0, 0.5, 0.3611], ["Ga", 0.1667, 0.8333, 0.3611], ["Ga", 0.0, 0.0, 0.3611], ["Ga", 0.1667, 0.3333, 0.3611], ["Ga", 0.3333, 0.6667, 0.3611], ["Ga", 0.3333, 0.1667, 0.3611], ["Ga", 0.5, 0.5, 0.3611], ["Ga", 0.6667, 0.8333, 0.3611], ["Ga", 0.5, 0.0, 0.3611], ["Ga", 0.6667, 0.3333, 0.3611], ["Ga", 0.8333, 0.6667, 0.3611], ["Ga", 0.8333, 0.1667, 0.3611], ["N", 0.1667, 0.6667, 0.348], ["N", 0.3333, 1.0, 0.348], ["N", 0.1667, 0.1667, 0.348], ["N", 0.3333, 0.5, 0.348], ["N", 0.5, 0.8333, 0.348], ["N", 0.5, 0.3333, 0.348], ["N", 0.6667, 0.6667, 0.348], ["N", 0.8333, 1.0, 0.348], ["N", 0.6667, 0.1667, 0.348], ["N", 0.8333, 0.5, 0.348], ["N", 0.0, 0.8333, 0.348], ["N", 1.0, 0.3333, 0.348], ["H", 0.3333, 1.0, 0.3271], ["H", 0.1667, 0.1667, 0.3271], ["H", 0.3333, 0.5, 0.3271], ["H", 0.5, 0.8333, 0.3271], ["H", 0.6667, 0.6667, 0.3271], ["H", 0.6667, 0.1667, 0.3271], ["H", 0.8333, 0.5, 0.3271], ["H", 0.0, 0.8333, 0.3271], ["H", 1.0, 0.3333, 0.3271], ["Ga", 0.002, 0.499, 0.0008], ["Ga", 0.167, 0.8344, 0.9969], ["Ga", 0.0004, 0.0027, 0.997], ["Ga", 0.1671, 0.3315, 0.0002], ["Ga", 0.3333, 0.667, 0.0003], ["Ga", 0.3318, 0.1656, 0.9959], ["Ga", 0.496, 0.4977, 0.0004], ["Ga", 0.6667, 0.8359, 0.9999], ["Ga", 0.4972, 0.0004, 0.0006], ["Ga", 0.6638, 0.3308, 0.9996], ["Ga", 0.8355, 0.6691, 0.0066], ["Ga", 0.8326, 0.1672, 0.0002], ["N", 0.1663, 0.667, 0.0126], ["N", 0.3309, 1.0, 0.0124], ["N", 0.167, 0.1657, 0.0124], ["N", 0.3323, 0.4999, 0.0135], ["N", 0.5004, 0.8343, 0.0131], ["N", 0.5002, 0.3338, 0.0122], ["N", 0.6657, 0.667, 0.0128], ["N", 0.8323, 0.0, 0.0126], ["N", 0.6652, 0.1671, 0.0133], ["N", 0.8329, 0.4991, 0.0129], ["N", 0.0016, 0.8363, 0.0128], ["N", 0.0008, 0.3327, 0.0134], ["Ga", 0.1671, 0.6677, 0.0525], ["Ga", 0.3326, 0.0006, 0.052], ["Ga", 0.1673, 0.1663, 0.052], ["Ga", 0.3325, 0.4997, 0.0531], ["Ga", 0.4999, 0.8338, 0.0529], ["Ga", 0.499, 0.3321, 0.0523], ["Ga", 0.6648, 0.6668, 0.0535], ["Ga", 0.834, 0.0003, 0.0524], ["Ga", 0.6663, 0.1663, 0.0529], ["Ga", 0.8331, 0.4981, 0.0536], ["Ga", 0.0031, 0.8366, 0.053], ["Ga", 0.0006, 0.3328, 0.053], ["N", 0.0, 0.5, 0.0662], ["N", 0.1667, 0.8333, 0.0662], ["N", 0.0, 0.0, 0.0662], ["N", 0.1667, 0.3333, 0.0662], ["N", 0.3333, 0.6667, 0.0662], ["N", 0.3333, 0.1667, 0.0662], ["N", 0.5, 0.5, 0.0662], ["N", 0.6667, 0.8333, 0.0662], ["N", 0.5, 0.0, 0.0662], ["N", 0.6667, 0.3333, 0.0662], ["N", 0.8333, 0.6667, 0.0662], ["N", 0.8333, 0.1667, 0.0662], ["Ga", 0.0, 0.5, 0.1061], ["Ga", 0.1667, 0.8333, 0.1061], ["Ga", 0.0, 0.0, 0.1061], ["Ga", 0.1667, 0.3333, 0.1061], ["Ga", 0.3333, 0.6667, 0.1061], ["Ga", 0.3333, 0.1667, 0.1061], ["Ga", 0.5, 0.5, 0.1061], ["Ga", 0.6667, 0.8333, 0.1061], ["Ga", 0.5, 0.0, 0.1061], ["Ga", 0.6667, 0.3333, 0.1061], ["Ga", 0.8333, 0.6667, 0.1061], ["Ga", 0.8333, 0.1667, 0.1061], ["N", 0.1667, 0.6667, 0.1192], ["N", 0.3333, 1.0, 0.1192], ["N", 0.1667, 0.1667, 0.1192], ["N", 0.3333, 0.5, 0.1192], ["N", 0.5, 0.8333, 0.1192], ["N", 0.5, 0.3333, 0.1192], ["N", 0.6667, 0.6667, 0.1192], ["N", 0.8333, 1.0, 0.1192], ["N", 0.6667, 0.1667, 0.1192], ["N", 0.8333, 0.5, 0.1192], ["N", 0.0, 0.8333, 0.1192], ["N", 1.0, 0.3333, 0.1192], ["Ga", 0.1667, 0.6667, 0.1592], ["Ga", 0.3333, 1.0, 0.1592], ["Ga", 0.1667, 0.1667, 0.1592], ["Ga", 0.3333, 0.5, 0.1592], ["Ga", 0.5, 0.8333, 0.1592], ["Ga", 0.5, 0.3333, 0.1592], ["Ga", 0.6667, 0.6667, 0.1592], ["Ga", 0.8333, 1.0, 0.1592], ["Ga", 0.6667, 0.1667, 0.1592], ["Ga", 0.8333, 0.5, 0.1592], ["Ga", 0.0, 0.8333, 0.1592], ["Ga", 1.0, 0.3333, 0.1592], ["N", 0.0, 0.5, 0.1723], ["N", 0.1667, 0.8333, 0.1723], ["N", 0.0, 0.0, 0.1723], ["N", 0.1667, 0.3333, 0.1723], ["N", 0.3333, 0.6667, 0.1723], ["N", 0.3333, 0.1667, 0.1723], ["N", 0.5, 0.5, 0.1723], ["N", 0.6667, 0.8333, 0.1723], ["N", 0.5, 0.0, 0.1723], ["N", 0.6667, 0.3333, 0.1723], ["N", 0.8333, 0.6667, 0.1723], ["N", 0.8333, 0.1667, 0.1723], ["Ga", 0.0, 0.5, 0.2123], ["Ga", 0.1667, 0.8333, 0.2123], ["Ga", 0.0, 0.0, 0.2123], ["Ga", 0.1667, 0.3333, 0.2123], ["Ga", 0.3333, 0.6667, 0.2123], ["Ga", 0.3333, 0.1667, 0.2123], ["Ga", 0.5, 0.5, 0.2123], ["Ga", 0.6667, 0.8333, 0.2123], ["Ga", 0.5, 0.0, 0.2123], ["Ga", 0.6667, 0.3333, 0.2123], ["Ga", 0.8333, 0.6667, 0.2123], ["Ga", 0.8333, 0.1667, 0.2123], ["N", 0.1667, 0.6667, 0.2254], ["N", 0.3333, 1.0, 0.2254], ["N", 0.1667, 0.1667, 0.2254], ["N", 0.3333, 0.5, 0.2254], ["N", 0.5, 0.8333, 0.2254], ["N", 0.5, 0.3333, 0.2254], ["N", 0.6667, 0.6667, 0.2254], ["N", 0.8333, 1.0, 0.2254], ["N", 0.6667, 0.1667, 0.2254], ["N", 0.8333, 0.5, 0.2254], ["N", 0.0, 0.8333, 0.2254], ["N", 1.0, 0.3333, 0.2254], ["H", 0.3333, 1.0, 0.2462], ["H", 0.1667, 0.1667, 0.2462], ["H", 0.3333, 0.5, 0.2462], ["H", 0.5, 0.8333, 0.2462], ["H", 0.6667, 0.6667, 0.2462], ["H", 0.6667, 0.1667, 0.2462], ["H", 0.8333, 0.5, 0.2462], ["H", 0.0, 0.8333, 0.2462], ["H", 1.0, 0.3333, 0.2462], ["Sr", 0.4851, 0.872, 0.6379], ["O", 0.8104, 0.1082, 0.7914], ["O", 0.9089, 0.7667, 0.7328], ["Sr", 0.5002, 0.5703, 0.7216], ["O", 0.4948, 0.8315, 0.9149], ["O", 0.1839, 0.9406, 0.8438], ["O", 0.4046, 0.33, 0.6585], ["O", 0.3452, 0.6669, 0.9627], ["O", 0.925, 0.9276, 0.8948], ["O", 0.9352, 0.8767, 0.8026], ["Sr", 0.17, 0.9043, 0.7371], ["Sr", 0.8169, 0.4042, 0.6336], ["O", 0.8769, 0.8896, 0.6573], ["O", 0.7072, 0.6641, 0.6911], ["Sr", 0.4638, 0.6546, 0.8723], ["O", 0.0861, 0.7589, 0.8951], ["Nb", 0.1282, 0.997, 0.8012], ["Nb", 0.408, 0.3126, 0.6218], ["O", 0.3094, 0.1218, 0.6086], ["O", 0.9676, 0.2343, 0.7405], ["O", 0.8542, 0.6583, 0.6148], ["O", 0.0452, 0.499, 0.6125], ["Nb", 0.509, 0.9162, 0.7402], ["O", 0.3708, 0.4547, 0.8339], ["Sr", 0.8691, 0.9706, 0.7597], ["Sr", 0.9954, 0.6064, 0.7831], ["O", 0.7611, 0.3683, 0.7905], ["O", 0.9914, 0.3029, 0.9167], ["O", 0.1745, 0.8544, 0.7894], ["Sr", 0.6284, 0.522, 0.8318], ["O", 0.8291, 0.167, 0.612], ["O", 0.5755, 0.3808, 0.8713], ["Sr", 0.1523, 0.2014, 0.7044], ["O", 0.9883, 0.9978, 0.9608], ["O", 0.1114, 0.4581, 0.7827], ["Sr", 0.8262, 0.1807, 0.6969], ["O", 0.3408, 0.67, 0.6602], ["O", 0.8283, 0.1815, 0.9631], ["Sr", 0.1566, 0.466, 0.8318], ["O", 0.9795, 0.0126, 0.6103], ["Nb", 0.8353, 0.3374, 0.9421], ["O", 0.3576, 0.1539, 0.8026], ["Sr", 0.1774, 0.4384, 0.6449], ["O", 0.5756, 0.6242, 0.9129], ["Sr", 0.1569, 0.6574, 0.9322], ["Sr", 0.8054, 0.6786, 0.893], ["Nb", 0.785, 0.2324, 0.8106], ["O", 0.1184, 0.1376, 0.8243], ["O", 0.6862, 0.3402, 0.9614], ["Sr", 0.2653, 0.317, 0.7885], ["O", 0.7649, 0.3518, 0.68], ["O", 0.9954, 0.1899, 0.6591], ["Nb", 0.0997, 0.4191, 0.7419], ["O", 0.1773, 0.3411, 0.9625], ["O", 0.2437, 0.3272, 0.6094], ["Sr", 0.7338, 0.2962, 0.8739], ["O", 0.1303, 0.4298, 0.7011], ["O", 0.344, 0.1776, 0.9597], ["O", 0.6651, 0.8514, 0.6122], ["O", 0.6868, 0.7251, 0.8547], ["Sr", 0.1531, 0.9936, 0.9292], ["Nb", 0.4991, 0.6692, 0.9426], ["Sr", 0.8049, 0.5147, 0.7156], ["O", 0.6914, 0.1513, 0.9159], ["Sr", 0.5029, 0.2235, 0.6928], ["O", 0.6263, 0.1347, 0.8321], ["O", 0.5636, 0.3902, 0.7309], ["O", 0.3273, 0.8019, 0.7285], ["O", 0.4992, 0.0008, 0.9629], ["Nb", 0.8873, 0.8217, 0.6964], ["O", 0.3946, 0.0473, 0.908], ["Nb", 0.8612, 0.0477, 0.6377], ["O", 0.8387, 0.4481, 0.913], ["Nb", 0.1734, 0.3488, 0.9252], ["O", 0.607, 0.8197, 0.7406], ["O", 0.2939, 0.5347, 0.9148], ["Sr", 0.1767, 0.6634, 0.6922], ["O", 0.018, 0.77, 0.682], ["Sr", 0.5369, 0.2251, 0.7658], ["O", 0.6508, 0.8156, 0.9615], ["O", 0.5105, 0.5047, 0.6092], ["Nb", 0.1133, 0.7598, 0.8582], ["Sr", 0.8851, 0.9582, 0.8474], ["O", 0.9209, 0.9962, 0.7092], ["O", 0.9134, 0.3139, 0.8391], ["Sr", 0.3929, 0.9531, 0.8174], ["Sr", 0.3245, 0.2243, 0.8562], ["O", 0.2673, 0.0735, 0.7035], ["O", 0.3362, 0.8408, 0.5969], ["O", 0.1523, 0.8205, 0.9606], ["O", 0.4973, 0.5202, 0.9626], ["Sr", 0.6716, 0.6736, 0.6408], ["O", 0.2756, 0.4205, 0.7439], ["O", 0.243, 0.2501, 0.9066], ["O", 0.708, 0.0114, 0.6598], ["O", 0.1298, 0.0732, 0.7663], ["Sr", 0.8354, 0.0104, 0.93], ["Sr", 0.0576, 0.8721, 0.6342], ["O", 0.025, 0.5461, 0.7367], ["O", 0.5911, 0.0855, 0.721], ["O", 0.5892, 0.3113, 0.6119], ["O", 0.2489, 0.7083, 0.849], ["Sr", 0.4987, 0.3417, 0.9278], ["Nb", 0.5122, 0.0044, 0.9257], ["O", 0.4969, 0.9809, 0.7739], ["O", 0.9841, 0.4793, 0.9628], ["O", 0.9432, 0.6347, 0.8434]]}, "definitions": "The barrier for holes is the channel's valence edge less the insulator's, and that for electrons is the insulator's conduction edge less the channel's. By our own rule, the glass's valence edge passes over one filled level for every 20 anions, which in oxides usually puts it 0.2 to 0.7 eV under the highest, and with nitrogen can put it further. Its conduction edge passes over up to as many empty levels that are spread over fewer than ten atoms.", "run_times": ["r²SCAN and HSE06 on the channel's crystal (4 atoms): 11 s on 16 vCPUs (Intel Xeon).", "melt, quench and vibrations of the glass with PET-MAD, 6 runs (98 atoms): 1,514 to 1,613 s each on 4 vCPUs (AMD EPYC).", "r²SCAN relaxation of the glass in the DFT code, 6 runs (98 atoms): 319 to 792 s each on 16 vCPUs (AMD EPYC, Intel Xeon).", "levels of the glass in the DFT code, once with HSE06 and twice with dielectric-dependent PBE0, 6 runs (98 atoms): 214 to 408 s each on 16 vCPUs (AMD EPYC, Intel Xeon).", "melt and quench of the insulator on the channel with PET-MAD, 10 runs (275 atoms): 830 to 1,552 s each on 16 vCPUs (AMD EPYC, Intel Xeon).", "r²SCAN relaxation of the stack in the DFT code, 10 runs (365 atoms): 424 to 785 s each on 16 vCPUs (AMD EPYC, Intel Xeon)."]}